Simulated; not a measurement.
{"formula": "C2H6N2O2", "space_group": "P2_1/c", "property": "spin–orbit splittings at the band edges", "method": {"name": "r²SCAN with spin–orbit coupling", "program": "dft", "known_error": "In our tests on 11 semiconductors with no atom heavier than tellurium, r²SCAN's split-off energies were typically 5% under the measured ones (in Carrier and Wei, arXiv:cond-mat/0403409), while its gaps are usually too narrow, and its spin splittings have had only one test against measurement (Sakano et al., arXiv:1205.3005)."}, "notes": ["The bands, and so the gap, were made self-consistent with spin–orbit coupling, with no atom moved.", "The crystal has an inversion, which with time reversal keeps every level twofold, so no band's spins are split.", "Coordinates of k are in the reciprocal axes of the conventional cell.", "The remaining notes are on the crystal's structure and ground state.", "In a crystal of molecules, the gap in r²SCAN+rVV10 was typically 35 to 45% narrower than by G₀W₀ in our tests."], "structure": {"cell": {"a": 7.229, "b": 6.873, "c": 9.764, "beta": 125.3}, "sites": [["C", "4e", 0.1923, 0.1139, 0.3269], ["C", "4e", 0.2023, 0.627, 0.2701], ["H", "4e", 0.0707, 0.6074, 0.4171], ["H", "4e", 0.1736, 0.7436, 0.1841], ["H", "4e", 0.2086, 0.4897, 0.2168], ["H", "4e", 0.2638, 0.1904, 0.0708], ["H", "4e", 0.3642, 0.6514, 0.3901], ["H", "4e", 0.4923, 0.0356, 0.3715], ["O", "4e", 0.2604, 0.0662, 0.1216], ["O", "4e", 0.2638, 0.1124, 0.4789], ["N", "4e", 0.0267, 0.6262, 0.299], ["N", "4e", 0.3472, 0.1129, 0.2886]], "relaxed_in": "r²SCAN+rVV10", "starting_structure": "a measured one from the Crystallography Open Database"}, "values": {"r²SCAN_gap_without_the_coupling_eV": 5.32, "r²SCAN_gap_with_the_coupling_eV": 5.32, "valence_top_at": "zone-boundary point k = (0.5, 0, 0)", "conduction_bottom_at": "zone-boundary point k = (0.5, 0, 0)", "valence_spin_splitting_meV": 0, "valence_spin_splitting_coefficient_α_eV_Å": 0, "conduction_spin_splitting_meV": 0, "conduction_spin_splitting_coefficient_α_eV_Å": 0}, "ground_state": {"method": "r²SCAN+rVV10", "program": "dft", "energy_above_hull_meV_per_atom": 257, "magnetic_order": "none"}, "notes_on_the_results": {"notes": ["Without the coupling, neither edge is a threefold level that lies clear of the other bands, so no split-off energy is given."]}, "run_times": {"this_property": ["r²SCAN single point (48 atoms, 24 k-points): 16 s on 4 vCPUs (Intel Xeon).", "r²SCAN single point (48 atoms, 120 k-points): 15 s on 16 vCPUs (Intel Xeon).", "r²SCAN single point with band energies, 3 runs (48 atoms, 24 k-points): from 13 s (bands at 30 k-points) to 20 s (bands at 17 k-points) on 16 vCPUs (Intel Xeon), summing to 47 s.", "r²SCAN+SOC single point with band energies (48 atoms, 24 k-points, with a search for the band edges over many further k-points): 29 s on 16 vCPUs (Intel Xeon).", "Together these used 25 vCPU-minutes."]}}